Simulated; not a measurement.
{"formula": "Rb4K2Fe2O5", "space_group": "C2/m", "property": "band gap and magnetic moments under pressure", "method": {"name": "r²SCAN+U (U = 2.5 eV on Fe), from cells of slightly less and more volume with the shape and atoms relaxed, at 0 K", "program": "dft", "known_error": "In our tests of r²SCAN on nine mostly stiff crystals without moments, the gap's dE/d ln V was on average 1.0 eV from the measured one and its dE/dP 7 meV per GPa, though a soft crystal's error per GPa can be many times that, and those tests say nothing of a magnet's slopes."}, "notes": ["The remaining notes are on the crystal's structure and ground state.", "In our tests on oxides, the gap in r²SCAN with a U missed measured ones by 0.5 eV on average, and was about as often too wide as too narrow.", "r²SCAN+U can choose the wrong magnetic order, or give one to a crystal that really has none."], "values": {"gap_slope_with_pressure_meV_per_GPa": 87.7, "gap_slope_with_log_volume_eV": -3.13, "least_direct_gap_slope_with_log_volume_eV": -3.13, "log_moment_slope_with_log_volume": 0.11, "hydrostatic_bulk_modulus_GPa": 35.7}, "structure": {"cell": {"a": 6.903, "b": 11.776, "c": 6.854, "beta": 90.56}, "sites": [["Rb", "4g", 0, 0.2421, 0], ["Rb", "4i", 0.3336, 0, 0.6815], ["K", "4h", 0, 0.2213, 0.5], ["Fe", "4i", 0.1978, 0, 0.195], ["O", "2a", 0, 0, 0], ["O", "8j", 0.2048, 0.3626, 0.712]], "relaxed_in": "r²SCAN+U (U = 2.5 eV on Fe)", "starting_structure": "a calculated one from the Open Quantum Materials Database"}, "ground_state": {"method": "r²SCAN+U", "program": "dft", "energy_above_hull_meV_per_atom": 0, "band_gap_eV": 2.23, "magnetic_order": "antiferromagnetic"}, "notes_on_the_results": {"notes": ["With 2% less and more volume (steps of 0.02 in ln V), and the shape and atoms relaxed, in the same magnetic order, the pressure changes by +0.75 and −0.68 GPa, which is a bulk modulus of 35.7 GPa. Each 1% of volume changes a by 0.34%, b by 0.28% and c by 0.38%, and the angles too.", "The r²SCAN+U gap changes by +63 meV when squeezed and by −62 meV when stretched, so dE/d ln V is −3.13 eV and dE/dP is 87.7 meV per GPa.", "The gap stays direct, so the least direct gap has nearly the same slope.", "The integral of the spin density's size, which is 0.63 μB per atom, changes by −0.21% when squeezed and by +0.21% when stretched, so d ln m/d ln V is 0.11."]}, "run_times": {"this_property": ["r²SCAN+U relaxation in a fixed cell, 7 runs (26 atoms, 64 k-points, spin-polarised): from 35 s (2 steps) to 65 s (4 steps) on 16 vCPUs (AMD EPYC), summing to 5.5 min.", "r²SCAN+U single point with band energies, 3 runs (26 atoms, 64 k-points, bands at 39 k-points, spin-polarised): 38 to 51 s each on 16 vCPUs (AMD EPYC), summing to 2.3 min.", "Together these used 2.1 vCPU-hours."]}}